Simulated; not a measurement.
{"series": "XPS lines: Interstitial H inside the electrode, for orthorhombic Hf₀.₅Zr₀.₅O₂ between electrodes, by the electrode", "what_changes": "the electrode. The atom with the hole differs too, as each member says", "about": "These values are gathered from the members' own records, and the series may have further members that aren't given here. A pair of members is compared in the methods that have both. The methods disagree on it if two put it in opposite orders, each by more than any stated margin, and it's otherwise too close to tell if one is within that margin. Signs are counted likewise. A percentage is null where the mean size is within the margin. Agreement between methods doesn't show that they're right.", "quantities": [{"quantity": "the change that the defect makes in an atom's W 4f binding energy, in eV", "methods_and_checks": ["XPS binding energies by ΔSCF in VASP 6.6.1, with plane waves to 420 eV and PAW potentials, in the meta-GGA r²SCAN, the meta-GGA LAK and the GGA PBEsol, each self-consistent. A binding energy is the total energy with one core electron taken from one atom, less the ground state's, with the atoms held. The valence electrons relax about the hole. The hole is spherical and has no spin, and the other core electrons are frozen, so there are no multiplets, spin–orbit splittings, satellites or widths. The structures were relaxed beforehand in our DFT code's r²SCAN. The runs have the one k-point (¼, ¼, 0), 0.2 eV of Gaussian smearing and no spin. The electron goes to the Fermi level, so the cell stays neutral. The hole's periodic images are removed by this study's own model of a Gaussian charge between grounded plates, with the oxide's calculated optical permittivity. The metal's electrons screen the hole, partly on its own atom, whose gain is counted in the bands within about 1 eV of the Fermi level. Holes are made only in the metal and within about 5.5 Å of it, since in so small a cell a further one and its images can pull the oxide's conduction band down to the Fermi level. The defect has the lowest form that a search found near its site, from starts that were built by rule or proposed by learned potentials. It's named as it was built, and its bonds show what it became. Only a few of the added and near atoms have a hole. Most near ones were picked for a bond to an added atom or for the largest change of their potential in our DFT code, so they aren't typical. The Fermi level sets its charge. Its own images are removed by that model too, with the static permittivity and a charge that is fitted to the far atoms' levels. Each binding energy is calculated as a difference from the same line in a gas, and put on an absolute scale by the measured W 4f₇/₂ at 37.92 eV in W(CO)₆ (as given in Chen, Lawrence Berkeley Laboratory preprint LBL-11443, 1980). A shift uses no measured value. Against measurements, this study's HSE06 values (r²SCAN's at metals) were off on average by 0.32 eV (28.4%) in 55 shifts of atoms at interfaces or defects (with the right sign in 50 of the 51 of 0.3 eV or more), 0.33 eV (12.1%) in 16 shifts between layers (with the right sign in 16 of the 16 of 0.3 eV or more) and 0.42 eV (42% of a typical shift of 1 eV) in 38 lines counted from another element's or from a metal's Fermi level. Our marks are 25% with nine right signs in ten for each of the first two groups, and 0.5 eV for the third. By those, the first misses. Without GeO₂'s values, whose miss led us to change Ge's PAW file, the first group was 0.29 eV (26.6%) off, and the first misses. 49 more measured values have no calculated one. A measured peak's assignment to a bonding is itself often inferred, and some were measured on another shell, as Ga's and Ge's 3d. Of the shifts in the first two groups, W's 3 were 0.08 eV (22%) off, too small. As a test of the frozen core, HSE06's shifts between gas molecules were set against all-electron ΔSCF in PySCF: W 4f was, in one shift, 0.20 eV (5%) too large. Each value is one atom's, in one small model, and atoms of one bonding differ by a few tenths of an eV in a glass. The core is frozen but for the hole."], "members": [{"member": "W(001) with 6.0 more O per nm²: interstitial H, 3.1 Å into the electrode from the electrode's outer plane at interface 2: W32, bonded to the added H, with bonds to eleven W and one H", "r²SCAN": 0.07, "LAK": 0.09, "PBEsol": 0.05}, {"member": "W(001) with 6.0 more O per nm²: interstitial H, 3.1 Å into the electrode from the electrode's outer plane at interface 2: W43, bonded to the added H, with bonds to ten W and one H", "r²SCAN": 0.12, "LAK": 0.13, "PBEsol": 0.1}, {"member": "W(001): interstitial H, 3.0 Å into the electrode from the electrode's outer plane at interface 1: W29, bonded to the added H, with bonds to ten W and one H", "r²SCAN": 0.13, "LAK": 0.15, "PBEsol": 0.11}, {"member": "W(001): interstitial H, 3.0 Å into the electrode from the electrode's outer plane at interface 1: W51, bonded to the added H, with bonds to ten W and one H", "r²SCAN": 0.07, "LAK": 0.09, "PBEsol": 0.05}], "agreement": {"margin": 0.1, "all methods": {"on_each_member's_sign": {"agree": 1, "disagree": 0, "too_close_to_tell": 3}, "on_each_pair's_order": {"agree": 0, "disagree": 0, "too_close_to_tell": 6}}, "LAK against r²SCAN": {"on_each_member's_sign": {"agree": 2, "disagree": 0, "too_close_to_tell": 2}, "on_each_pair's_order": {"agree": 0, "disagree": 0, "too_close_to_tell": 6}, "mean_difference": 0.0175, "mean_absolute_difference_as_percent_of_the_mean_size": null, "mean_absolute_difference_in_changes_between_members_as_percent_of_their_mean_size": null}, "PBEsol against r²SCAN": {"on_each_member's_sign": {"agree": 1, "disagree": 0, "too_close_to_tell": 3}, "on_each_pair's_order": {"agree": 0, "disagree": 0, "too_close_to_tell": 6}, "mean_difference": -0.02, "mean_absolute_difference_as_percent_of_the_mean_size": null, "mean_absolute_difference_in_changes_between_members_as_percent_of_their_mean_size": null}}}]}